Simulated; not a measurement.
{"series": "H beside C on the Si site of 4H-SiC in a stack of SiO₂ on 4H-SiC(11-20), by its depth at interface 1, 4H-SiC(11-20) under SiO₂", "what_changes": "its depth, and with it the local bonds and strain, which differ from site to site", "about": "These values are gathered from the members' own records, and the series may have further members that aren't given here. A pair of members is compared in the methods that have both. The methods disagree on it if two put it in opposite orders, each by more than any stated margin, and it's otherwise too close to tell if one is within that margin. Signs are counted likewise. A percentage is null where the mean size is within the margin. Agreement between methods doesn't show that they're right.", "quantities": [{"quantity": "the binding energy against the free atoms or radicals, in eV, with the Fermi level at mid-gap in 4H-SiC", "methods_and_checks": ["Plane-wave PAW DFT, with waves that fade out about a cutoff of 510 eV and end at 561, the one k-point (¼, ¼, ¼) and 0.01 eV of Gaussian smearing. The meta-GGA r²SCAN and the screened hybrid HSE06 each relaxed all the atoms, at a fixed lattice. The learned potential PET-MAD proposed the forms. Each defect is in its lowest held charge, and a group such as OH is whole unless a note says otherwise. A layer's band edges are calculated apart, in the same functional on a k-mesh, and lined up by the potential at its inner atoms. They are the bulk material's, and lack a thin layer's confinement, though a monolayer's are those of the lone sheet. A crystal's have r²SCAN's shift from spin–orbit coupling, which nothing else has, and a glass's lie in the tails of its bands. Against 10 measured activation energies of H₂'s reaction with dangling bonds and of the H's loss, with zero-point terms, HSE06 was 0.35 eV off on average (16% of their size). That missed our marks, but beat predicting no change between like cases. The others' mean misses were: HISS 0.36 eV (17%), r²SCAN 0.39 eV (18%). At the Si and Ge of a channel, its barriers counted from H₂ in the gas were on average 0.33 eV too low (21%), and its energies to free an H atom 0.48 eV too high (18%). Some of the measured barriers count from H₂ dissolved in the oxide, which could move that first error by 0.1 eV (6%) either way. Those are all in Si, SiGe, SiC or SiO₂, and no other material's, passivant's or step's energy was checked. r²SCAN's anharmonic X–H stretches were on average 2.6% from 12 measured ones, some of them on free surfaces. That failed our check, as it did no better between like cases than predicting no change. Against 10 measured levels of dangling bonds at Si and SiC under SiO₂, HSE06 was 0.58 eV off on average (28% of the gap). That failed our check, as it did no better between like cases than predicting no change. On Si its +1/0 levels were on average 0.31 eV too low (28%), and its 0/−1 levels 0.13 eV too high (12%). On SiC those of a C adatom over a second-layer C, which may not be the measured centre, were 2.01 eV too high (62%). On the hollow site, which was tried afterwards, its +1/0 level was 0.43 eV too low (13%), and its 0/−1 level 0.92 eV too high (28%). Against 46 measured levels of main-group defects in bulk crystals, placed in the middle of such stacks' channels, HSE06 gave a value for 43, and was 0.13 eV off on average (7% of the gap). That missed our marks, but beat predicting no change between like cases. Against 24 measured levels of transition metals placed likewise, HSE06 was 0.18 eV off on average (13% of the gap). That passed our check. Against 9 measured levels in insulators, which are less surely assigned, HSE06 gave a value for 7, and was 0.54 eV off on average (8% of the insulator's calculated gap), mostly too low. That missed our marks, but beat predicting no change between like cases. Against 36 measured valence offsets at insulators, HSE06 was 0.73 eV off on average (36% of their size), mostly too low. That missed our marks, but beat predicting no change between like cases. HSE06's isotropic hyperfine couplings were a median of 22% from 9 measured ones. That missed our marks, but beat predicting no change between like cases."], "members": [{"member": "at a depth of 0.9 Å (Si151, which was bonded to three C and one O)", "note": "At mid-gap HSE06 has the charge 0 when bare, and +1 with the passivant.", "HSE06": 2.58, "HISS": 2.71, "r²SCAN": 2.59}, {"member": "at a depth of 2.3 Å (Si139, which was bonded to four C)", "note": "With the passivant: In charge +1 the atoms ended in different forms in HSE06 and r²SCAN, so part of their difference is one of structure.", "HSE06": 1.89, "HISS": 2.07, "r²SCAN": 2.03}, {"member": "at a depth of 6.8 Å (Si87, which was bonded to four C)", "note": "With the passivant: In charge 0 the atoms ended in different forms in HSE06 and r²SCAN, so part of their difference is one of structure.", "HSE06": 1.63, "HISS": 1.79, "r²SCAN": 1.78}], "agreement": {"margin": 0.05, "all methods": {"on_each_member's_sign": {"agree": 3, "disagree": 0}, "on_each_pair's_order": {"agree": 3, "disagree": 0}}, "HISS against HSE06": {"on_each_member's_sign": {"agree": 3, "disagree": 0}, "on_each_pair's_order": {"agree": 3, "disagree": 0}, "mean_difference": 0.157, "mean_absolute_difference_as_percent_of_the_mean_size": 7.7, "mean_absolute_difference_in_changes_between_members_as_percent_of_their_mean_size": 5.3}, "r²SCAN against HSE06": {"on_each_member's_sign": {"agree": 3, "disagree": 0}, "on_each_pair's_order": {"agree": 3, "disagree": 0}, "mean_difference": 0.1, "mean_absolute_difference_as_percent_of_the_mean_size": 4.9, "mean_absolute_difference_in_changes_between_members_as_percent_of_their_mean_size": 14.7}}}, {"quantity": "the energy that passivation takes up, in eV, with atoms exchanged with their elements and the Fermi level at mid-gap in 4H-SiC", "methods_and_checks": ["Plane-wave PAW DFT, with waves that fade out about a cutoff of 510 eV and end at 561, the one k-point (¼, ¼, ¼) and 0.01 eV of Gaussian smearing. The meta-GGA r²SCAN and the screened hybrid HSE06 each relaxed all the atoms, at a fixed lattice. The learned potential PET-MAD proposed the forms. Each defect is in its lowest held charge, and a group such as OH is whole unless a note says otherwise. A layer's band edges are calculated apart, in the same functional on a k-mesh, and lined up by the potential at its inner atoms. They are the bulk material's, and lack a thin layer's confinement, though a monolayer's are those of the lone sheet. A crystal's have r²SCAN's shift from spin–orbit coupling, which nothing else has, and a glass's lie in the tails of its bands. Against 10 measured activation energies of H₂'s reaction with dangling bonds and of the H's loss, with zero-point terms, HSE06 was 0.35 eV off on average (16% of their size). That missed our marks, but beat predicting no change between like cases. The others' mean misses were: HISS 0.36 eV (17%), r²SCAN 0.39 eV (18%). At the Si and Ge of a channel, its barriers counted from H₂ in the gas were on average 0.33 eV too low (21%), and its energies to free an H atom 0.48 eV too high (18%). Some of the measured barriers count from H₂ dissolved in the oxide, which could move that first error by 0.1 eV (6%) either way. Those are all in Si, SiGe, SiC or SiO₂, and no other material's, passivant's or step's energy was checked. r²SCAN's anharmonic X–H stretches were on average 2.6% from 12 measured ones, some of them on free surfaces. That failed our check, as it did no better between like cases than predicting no change. Against 10 measured levels of dangling bonds at Si and SiC under SiO₂, HSE06 was 0.58 eV off on average (28% of the gap). That failed our check, as it did no better between like cases than predicting no change. On Si its +1/0 levels were on average 0.31 eV too low (28%), and its 0/−1 levels 0.13 eV too high (12%). On SiC those of a C adatom over a second-layer C, which may not be the measured centre, were 2.01 eV too high (62%). On the hollow site, which was tried afterwards, its +1/0 level was 0.43 eV too low (13%), and its 0/−1 level 0.92 eV too high (28%). Against 46 measured levels of main-group defects in bulk crystals, placed in the middle of such stacks' channels, HSE06 gave a value for 43, and was 0.13 eV off on average (7% of the gap). That missed our marks, but beat predicting no change between like cases. Against 24 measured levels of transition metals placed likewise, HSE06 was 0.18 eV off on average (13% of the gap). That passed our check. Against 9 measured levels in insulators, which are less surely assigned, HSE06 gave a value for 7, and was 0.54 eV off on average (8% of the insulator's calculated gap), mostly too low. That missed our marks, but beat predicting no change between like cases. Against 36 measured valence offsets at insulators, HSE06 was 0.73 eV off on average (36% of their size), mostly too low. That missed our marks, but beat predicting no change between like cases. HSE06's isotropic hyperfine couplings were a median of 22% from 9 measured ones. That missed our marks, but beat predicting no change between like cases."], "members": [{"member": "at a depth of 0.9 Å (Si151, which was bonded to three C and one O)", "note": "At mid-gap HSE06 has the charge 0 when bare, and +1 with the passivant.", "HSE06": -0.31, "HISS": -0.44, "r²SCAN": -0.25}, {"member": "at a depth of 2.3 Å (Si139, which was bonded to four C)", "note": "With the passivant: In charge +1 the atoms ended in different forms in HSE06 and r²SCAN, so part of their difference is one of structure.", "HSE06": 0.38, "HISS": 0.2, "r²SCAN": 0.31}, {"member": "at a depth of 6.8 Å (Si87, which was bonded to four C)", "note": "With the passivant: In charge 0 the atoms ended in different forms in HSE06 and r²SCAN, so part of their difference is one of structure.", "HSE06": 0.64, "HISS": 0.47, "r²SCAN": 0.56}], "agreement": {"margin": 0.05, "all methods": {"on_each_member's_sign": {"agree": 3, "disagree": 0}, "on_each_pair's_order": {"agree": 3, "disagree": 0}}, "HISS against HSE06": {"on_each_member's_sign": {"agree": 3, "disagree": 0}, "on_each_pair's_order": {"agree": 3, "disagree": 0}, "mean_difference": -0.16, "mean_absolute_difference_as_percent_of_the_mean_size": 36.1, "mean_absolute_difference_in_changes_between_members_as_percent_of_their_mean_size": 5.3}, "r²SCAN against HSE06": {"on_each_member's_sign": {"agree": 3, "disagree": 0}, "on_each_pair's_order": {"agree": 3, "disagree": 0}, "mean_difference": -0.03, "mean_absolute_difference_as_percent_of_the_mean_size": 15.8, "mean_absolute_difference_in_changes_between_members_as_percent_of_their_mean_size": 14.7}}}, {"quantity": "the level +1/0 with the passivant, in eV over the valence edge of 4H-SiC", "methods_and_checks": ["Plane-wave PAW DFT, with waves that fade out about a cutoff of 510 eV and end at 561, the one k-point (¼, ¼, ¼) and 0.01 eV of Gaussian smearing. The meta-GGA r²SCAN and the screened hybrid HSE06 each relaxed all the atoms, at a fixed lattice. The learned potential PET-MAD proposed the forms. Each defect is in its lowest held charge, and a group such as OH is whole unless a note says otherwise. A layer's band edges are calculated apart, in the same functional on a k-mesh, and lined up by the potential at its inner atoms. They are the bulk material's, and lack a thin layer's confinement, though a monolayer's are those of the lone sheet. A crystal's have r²SCAN's shift from spin–orbit coupling, which nothing else has, and a glass's lie in the tails of its bands. Against 10 measured activation energies of H₂'s reaction with dangling bonds and of the H's loss, with zero-point terms, HSE06 was 0.35 eV off on average (16% of their size). That missed our marks, but beat predicting no change between like cases. The others' mean misses were: HISS 0.36 eV (17%), r²SCAN 0.39 eV (18%). At the Si and Ge of a channel, its barriers counted from H₂ in the gas were on average 0.33 eV too low (21%), and its energies to free an H atom 0.48 eV too high (18%). Some of the measured barriers count from H₂ dissolved in the oxide, which could move that first error by 0.1 eV (6%) either way. Those are all in Si, SiGe, SiC or SiO₂, and no other material's, passivant's or step's energy was checked. r²SCAN's anharmonic X–H stretches were on average 2.6% from 12 measured ones, some of them on free surfaces. That failed our check, as it did no better between like cases than predicting no change. Against 10 measured levels of dangling bonds at Si and SiC under SiO₂, HSE06 was 0.58 eV off on average (28% of the gap). That failed our check, as it did no better between like cases than predicting no change. On Si its +1/0 levels were on average 0.31 eV too low (28%), and its 0/−1 levels 0.13 eV too high (12%). On SiC those of a C adatom over a second-layer C, which may not be the measured centre, were 2.01 eV too high (62%). On the hollow site, which was tried afterwards, its +1/0 level was 0.43 eV too low (13%), and its 0/−1 level 0.92 eV too high (28%). Against 46 measured levels of main-group defects in bulk crystals, placed in the middle of such stacks' channels, HSE06 gave a value for 43, and was 0.13 eV off on average (7% of the gap). That missed our marks, but beat predicting no change between like cases. Against 24 measured levels of transition metals placed likewise, HSE06 was 0.18 eV off on average (13% of the gap). That passed our check. Against 9 measured levels in insulators, which are less surely assigned, HSE06 gave a value for 7, and was 0.54 eV off on average (8% of the insulator's calculated gap), mostly too low. That missed our marks, but beat predicting no change between like cases. Against 36 measured valence offsets at insulators, HSE06 was 0.73 eV off on average (36% of their size), mostly too low. That missed our marks, but beat predicting no change between like cases. HSE06's isotropic hyperfine couplings were a median of 22% from 9 measured ones. That missed our marks, but beat predicting no change between like cases."], "members": [{"member": "at a depth of 0.9 Å (Si151, which was bonded to three C and one O)", "note": "In HSE06 these two charges are never the lowest together.", "HSE06": 2.12, "HISS": 2.44, "TASK": 1.16, "r²SCAN": 1.48}, {"member": "at a depth of 2.3 Å (Si139, which was bonded to four C)", "note": "With the passivant: In charge +1 the atoms ended in different forms in HSE06 and r²SCAN, so part of their difference is one of structure.", "HSE06": 1.4, "HISS": 1.53, "TASK": 1.0, "r²SCAN": 0.99}, {"member": "at a depth of 6.8 Å (Si87, which was bonded to four C)", "note": "With the passivant: In charge 0 the atoms ended in different forms in HSE06 and r²SCAN, so part of their difference is one of structure.", "HSE06": 1.47, "HISS": 1.66, "TASK": 1.25, "r²SCAN": 1.09}], "agreement": {"margin": 0.05, "HISS against HSE06": {"on_each_member's_sign": {"agree": 3, "disagree": 0}, "on_each_pair's_order": {"agree": 3, "disagree": 0}, "mean_difference": 0.213, "mean_absolute_difference_as_percent_of_the_mean_size": 12.8, "mean_absolute_difference_in_changes_between_members_as_percent_of_their_mean_size": 26.4}, "TASK against HSE06": {"on_each_member's_sign": {"agree": 3, "disagree": 0}, "on_each_pair's_order": {"agree": 2, "disagree": 1}, "mean_difference": -0.527, "mean_absolute_difference_as_percent_of_the_mean_size": 31.7, "mean_absolute_difference_in_changes_between_members_as_percent_of_their_mean_size": 102.8}, "r²SCAN against HSE06": {"on_each_member's_sign": {"agree": 3, "disagree": 0}, "on_each_pair's_order": {"agree": 3, "disagree": 0}, "mean_difference": -0.477, "mean_absolute_difference_as_percent_of_the_mean_size": 28.7, "mean_absolute_difference_in_changes_between_members_as_percent_of_their_mean_size": 36.1}}}, {"quantity": "the level 0/−1 with the passivant, in eV over the valence edge of 4H-SiC", "methods_and_checks": ["Plane-wave PAW DFT, with waves that fade out about a cutoff of 510 eV and end at 561, the one k-point (¼, ¼, ¼) and 0.01 eV of Gaussian smearing. The meta-GGA r²SCAN and the screened hybrid HSE06 each relaxed all the atoms, at a fixed lattice. The learned potential PET-MAD proposed the forms. Each defect is in its lowest held charge, and a group such as OH is whole unless a note says otherwise. A layer's band edges are calculated apart, in the same functional on a k-mesh, and lined up by the potential at its inner atoms. They are the bulk material's, and lack a thin layer's confinement, though a monolayer's are those of the lone sheet. A crystal's have r²SCAN's shift from spin–orbit coupling, which nothing else has, and a glass's lie in the tails of its bands. Against 10 measured activation energies of H₂'s reaction with dangling bonds and of the H's loss, with zero-point terms, HSE06 was 0.35 eV off on average (16% of their size). That missed our marks, but beat predicting no change between like cases. The others' mean misses were: HISS 0.36 eV (17%), r²SCAN 0.39 eV (18%). At the Si and Ge of a channel, its barriers counted from H₂ in the gas were on average 0.33 eV too low (21%), and its energies to free an H atom 0.48 eV too high (18%). Some of the measured barriers count from H₂ dissolved in the oxide, which could move that first error by 0.1 eV (6%) either way. Those are all in Si, SiGe, SiC or SiO₂, and no other material's, passivant's or step's energy was checked. r²SCAN's anharmonic X–H stretches were on average 2.6% from 12 measured ones, some of them on free surfaces. That failed our check, as it did no better between like cases than predicting no change. Against 10 measured levels of dangling bonds at Si and SiC under SiO₂, HSE06 was 0.58 eV off on average (28% of the gap). That failed our check, as it did no better between like cases than predicting no change. On Si its +1/0 levels were on average 0.31 eV too low (28%), and its 0/−1 levels 0.13 eV too high (12%). On SiC those of a C adatom over a second-layer C, which may not be the measured centre, were 2.01 eV too high (62%). On the hollow site, which was tried afterwards, its +1/0 level was 0.43 eV too low (13%), and its 0/−1 level 0.92 eV too high (28%). Against 46 measured levels of main-group defects in bulk crystals, placed in the middle of such stacks' channels, HSE06 gave a value for 43, and was 0.13 eV off on average (7% of the gap). That missed our marks, but beat predicting no change between like cases. Against 24 measured levels of transition metals placed likewise, HSE06 was 0.18 eV off on average (13% of the gap). That passed our check. Against 9 measured levels in insulators, which are less surely assigned, HSE06 gave a value for 7, and was 0.54 eV off on average (8% of the insulator's calculated gap), mostly too low. That missed our marks, but beat predicting no change between like cases. Against 36 measured valence offsets at insulators, HSE06 was 0.73 eV off on average (36% of their size), mostly too low. That missed our marks, but beat predicting no change between like cases. HSE06's isotropic hyperfine couplings were a median of 22% from 9 measured ones. That missed our marks, but beat predicting no change between like cases."], "members": [{"member": "at a depth of 0.9 Å (Si151, which was bonded to three C and one O)", "note": "In HSE06 these two charges are never the lowest together.", "HSE06": 1.39, "HISS": 1.79, "TASK": 1.15, "r²SCAN": 1.0}, {"member": "at a depth of 2.3 Å (Si139, which was bonded to four C)", "note": "With the passivant: In charge +1 the atoms ended in different forms in HSE06 and r²SCAN, so part of their difference is one of structure.", "HSE06": 2.7, "HISS": 3.16, "TASK": 2.47, "r²SCAN": 2.36}, {"member": "at a depth of 6.8 Å (Si87, which was bonded to four C)", "note": "With the passivant: In charge 0 the atoms ended in different forms in HSE06 and r²SCAN, so part of their difference is one of structure.", "HSE06": 2.59, "HISS": 3.05, "TASK": 2.3, "r²SCAN": 2.25}], "agreement": {"margin": 0.05, "HISS against HSE06": {"on_each_member's_sign": {"agree": 3, "disagree": 0}, "on_each_pair's_order": {"agree": 3, "disagree": 0}, "mean_difference": 0.44, "mean_absolute_difference_as_percent_of_the_mean_size": 19.8, "mean_absolute_difference_in_changes_between_members_as_percent_of_their_mean_size": 4.6}, "TASK against HSE06": {"on_each_member's_sign": {"agree": 3, "disagree": 0}, "on_each_pair's_order": {"agree": 3, "disagree": 0}, "mean_difference": -0.253, "mean_absolute_difference_as_percent_of_the_mean_size": 11.4, "mean_absolute_difference_in_changes_between_members_as_percent_of_their_mean_size": 4.6}, "r²SCAN against HSE06": {"on_each_member's_sign": {"agree": 3, "disagree": 0}, "on_each_pair's_order": {"agree": 3, "disagree": 0}, "mean_difference": -0.357, "mean_absolute_difference_as_percent_of_the_mean_size": 16.0, "mean_absolute_difference_in_changes_between_members_as_percent_of_their_mean_size": 3.8}}}]}